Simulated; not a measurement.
{"material": "amorphous SiO₂/largely crystalline HfO₂ with an oxide layer of 75% Sr and 25% Nd", "family": "dipole layers between amorphous silica and largely crystalline hafnia", "design": {"dopant": "Nd", "codopant": "Sr", "share": 75}, "added_cations_1e14_per_cm2": {"Nd": 1.81, "Sr": 5.44}, "method": "Learned potentials made this structure. NEP89 quenched the two films, and PET-MAD relaxed them, and then, with every mass set to 25 u, melted the middle of the stack at 5000 K, held it at 3200 K for 4.5 ps, cooled it to 1400 K in 9 ps and then to 100 K, and relaxed it. r²SCAN in our DFT code at 500 eV (PAW, Γ point, dipole correction) then relaxed it for up to 12 steps, towards 0.12 eV/Å. Atoms tagged 0 stayed where the potentials put them, and those tagged 2 moved as one body. The undoped stacks' and crystalline oxides' values were calculated beforehand in our DFT code, with the same PAW files. A threshold shift is the vacuum step of a blank, which is the same stack with a layer of HfO₂, less this stack's. The learned potential is poor for open 4f shells, so it melted La in place of Nd, and only the DFT relaxation tells the two apart. There Nd is trivalent, with its 4f electrons held in the core, so their levels are left out of the gap.", "check_against_measurements": "This method missed its check: for six elements, differences between mean shifts were 0.32 V off, where 0.25 was allowed and predicting no change gives 0.44. That supports a large change's direction, and not its size. The other quantities are unchecked. No measured shift was compared for Nd. Measured with Sr alone, in other stacks: the most negative of five caps of unknown dose (Kirsch et al., Applied Physics Letters, 2008), whose shifts were 0.25 to 0.6 V in size (Sivasubramani et al., VLSI Symposium 2007).", "limits": "There is no silicon channel, gate metal or fixed charge, and the layer was put at the interface by hand. The potentials have no explicit long-range electrostatics. PET-MAD's energies favour large dipoles more than r²SCAN's do, so it probably exaggerates differences between layers. The slab's free faces can set its gap. The melt's height is fixed by an assumed volume for each oxide, which the added thickness mostly repeats.", "note": "This is one small glass. Its step scatters from glass to glass by 0.6 to 1.2 V, depending on the layer, so only the mean of many is a prediction. A state's shares are as our DFT code divides it among the atoms, and another division would give other shares.", "caution": "Some of these results are doubtful; see the notes after them.", "zero_of_the_shifts": "The blank only adds HfO₂ to HfO₂, which should shift nothing, yet its vacuum step lies 0.26 ± 0.05 V from that of the stack with no layer, for an unknown cause. So the zero of these shifts is unsure by about that much, and those from the blank were mostly more negative than the measured ones.", "threshold_shift_of_all_cells_V": {"mean": -0.955, "standard_error": 0.083, "cells": 128, "mean_from_the_stack_with_no_layer": -0.69}, "r2SCAN": {"vacuum_step_hafnia_less_silica_eV": 0.221, "slab_gap_eV": 2.957, "highest_filled_state_shares": {"Si": 0.0, "O": 0.95, "Hf": 0.05, "Nd": 0.0, "Sr": 0.0}, "lowest_empty_state_shares": {"Si": 0.41, "O": 0.54, "Hf": 0.0, "Nd": 0.0, "Sr": 0.05}, "threshold_shift_V": -2.363, "largest_force_left_eV_per_angstrom": 0.098, "dopants": {"Nd": {"effective_coordination_number": 5.56, "oxygen_bond_angstrom": 2.399, "share_of_its_oxygens_on_Si": 0.62, "share_of_its_oxygens_on_Hf": 0.46}, "Sr": {"effective_coordination_number": 5.44, "oxygen_bond_angstrom": 2.546, "share_of_its_oxygens_on_Si": 0.57, "share_of_its_oxygens_on_Hf": 0.54}}, "Si_O_Si_bridges": 40, "oxygens_on_one_Si": 15, "O_O_bonds": 0}, "structure_from_the_learned_potentials": {"cell_angstrom": [10.5, 10.5, 29.0], "elements": "Si Si O O O Si O Si Si O O Si O O Si O O O O O O Si O O Si Si Si Si O O O Si O O O O Si O Si O O O O O Si O O O Si O O Si O Si O O Si O O O Si O Si O O O O O Si O Si O Hf O Hf O O O O O O O O O Hf Hf Hf Hf O O O O O O O Hf Hf Hf O O O O O Hf Hf O O O O Hf O Hf O O O Hf O Hf Hf O Hf O O Hf O O O O Hf Hf Hf O Hf O O O O O Hf O Hf O O O Nd O O O O O O Sr O O O Sr Sr Nd Sr Sr Sr", "tags": "11010011101110000100101101000010011000100000001101111100010111110011101111111111112121212122211211222122222122221212212212121221212111212111122211111111111111111", "positions_angstrom": [[5.743, 5.2, 14.896], [5.75, 7.542, 9.415], [6.332, 1.3, 5.068], [5.223, 1.214, 12.16], [5.314, 8.679, 8.276], [4.929, 1.329, 5.922], [8.359, 9.929, 11.369], [7.691, 3.22, 10.25], [10.073, 1.276, 14.586], [9.841, 3.925, 6.796], [6.722, 1.841, 9.939], [3.157, 5.242, 16.21], [0.069, 2.557, 13.649], [1.359, 10.039, 5.315], [8.41, 9.022, 7.262], [3.289, 8.158, 5.495], [5.456, 6.79, 6.292], [4.274, 4.482, 15.219], [3.045, 9.826, 7.508], [9.927, 9.384, 6.834], [4.483, 6.541, 9.867], [8.284, 3.799, 7.257], [0.974, 1.766, 11.222], [10.08, 8.691, 12.978], [10.483, 0.13, 5.96], [1.206, 2.784, 12.504], [7.74, 1.018, 5.843], [6.879, 6.454, 6.986], [4.402, 2.863, 6.002], [0.426, 1.409, 6.83], [9.818, 0.673, 9.432], [3.821, 6.833, 6.274], [3.861, 0.31, 5.232], [3.886, 5.244, 17.699], [9.17, 6.399, 15.326], [8.003, 7.577, 6.658], [0.567, 2.962, 7.222], [3.082, 6.84, 7.753], [10.408, 2.051, 10.033], [7.867, 2.301, 6.829], [8.279, 9.181, 8.854], [9.19, 0.723, 5.089], [6.716, 6.516, 8.605], [3.444, 5.372, 5.648], [4.472, 10.071, 8.281], [1.948, 3.514, 6.647], [0.737, 0.18, 14.795], [4.559, 0.136, 9.83], [2.856, 9.693, 5.878], [0.667, 6.731, 11.692], [6.973, 4.077, 11.362], [3.385, 5.786, 8.927], [6.124, 8.209, 10.798], [8.631, 9.536, 12.956], [8.104, 3.951, 8.849], [0.556, 2.949, 8.84], [3.469, 4.04, 6.598], [2.902, 6.703, 15.579], [7.447, 10.14, 6.624], [9.145, 2.744, 10.801], [5.621, 0.972, 10.69], [2.179, 8.838, 12.231], [1.762, 5.56, 11.457], [0.883, 4.281, 11.948], [3.98, 4.497, 8.103], [5.157, 0.792, 7.456], [2.125, 5.408, 9.855], [2.682, 2.548, 13.014], [0.718, 8.358, 11.808], [7.414, 4.981, 6.561], [9.255, 9.771, 10.02], [0.062, 8.895, 10.409], [7.73, 7.226, 16.442], [9.061, 8.903, 16.525], [7.669, 1.32, 19.925], [0.6, 10.363, 18.258], [4.225, 10.346, 18.339], [7.615, 0.124, 18.231], [0.622, 7.804, 18.155], [7.667, 7.961, 18.472], [9.445, 7.914, 20.257], [9.27, 2.595, 20.243], [2.391, 9.587, 23.923], [7.78, 5.614, 17.671], [2.389, 2.902, 22.398], [2.416, 3.729, 18.523], [5.888, 8.151, 22.403], [9.407, 9.263, 18.618], [4.139, 6.748, 21.917], [6.038, 2.628, 20.078], [9.39, 9.583, 23.928], [7.638, 9.27, 22.11], [2.388, 1.526, 23.87], [5.925, 0.133, 20.205], [3.973, 2.55, 18.2], [4.141, 0.237, 23.495], [4.279, 8.206, 16.065], [0.63, 6.624, 19.827], [2.389, 6.777, 23.873], [0.639, 9.27, 22.107], [0.642, 6.749, 21.916], [9.277, 1.891, 15.827], [0.639, 4.02, 22.105], [5.889, 2.903, 22.398], [7.64, 0.236, 23.496], [2.387, 4.335, 23.924], [7.637, 6.75, 21.917], [5.91, 5.463, 19.687], [4.138, 1.499, 21.914], [7.64, 5.486, 23.496], [0.642, 1.498, 21.912], [9.389, 2.902, 22.397], [2.374, 0.258, 19.989], [5.89, 4.331, 23.927], [5.768, 7.921, 20.285], [4.139, 5.486, 23.498], [7.64, 1.498, 21.913], [5.915, 9.25, 18.742], [0.64, 5.486, 23.495], [9.39, 6.773, 23.87], [0.558, 1.372, 19.778], [4.14, 4.021, 22.109], [2.409, 7.965, 20.213], [9.389, 8.152, 22.402], [2.422, 2.709, 20.312], [4.142, 9.273, 22.106], [9.389, 1.522, 23.866], [4.185, 7.855, 18.228], [2.39, 8.153, 22.4], [4.197, 1.316, 19.796], [0.64, 0.237, 23.494], [5.808, 6.552, 15.814], [4.194, 6.512, 19.728], [0.708, 2.743, 18.318], [5.889, 9.58, 23.932], [7.506, 8.797, 13.777], [9.39, 4.333, 23.925], [2.302, 5.421, 19.697], [7.781, 6.336, 19.689], [9.592, 5.42, 19.533], [2.39, 9.308, 18.58], [5.89, 1.521, 23.865], [7.64, 4.021, 22.108], [5.886, 6.772, 23.872], [0.553, 8.298, 15.576], [2.574, 9.208, 16.481], [4.417, 8.964, 14.264], [3.135, 5.709, 12.25], [1.798, 4.442, 16.546], [9.392, 0.101, 20.117], [8.902, 0.491, 13.679], [2.907, 0.23, 13.669], [6.108, 8.914, 16.645], [5.828, 5.706, 13.36], [6.915, 4.15, 15.173], [5.927, 3.945, 17.833], [8.403, 5.056, 13.244], [4.626, 7.599, 12.457], [7.413, 0.174, 15.678], [4.676, 3.752, 12.406], [9.745, 4.115, 16.894]]}, "structure_after_r2SCAN": {"cell_angstrom": [10.5, 10.5, 29.0], "elements": "Si Si O O O Si O Si Si O O Si O O Si O O O O O O Si O O Si Si Si Si O O O Si O O O O Si O Si O O O O O Si O O O Si O O Si O Si O O Si O O O Si O Si O O O O O Si O Si O Hf O Hf O O O O O O O O O Hf Hf Hf Hf O O O O O O O Hf Hf Hf O O O O O Hf Hf O O O O Hf O Hf O O O Hf O Hf Hf O Hf O O Hf O O O O Hf Hf Hf O Hf O O O O O Hf O Hf O O O Nd O O O O O O Sr O O O Sr Sr Nd Sr Sr Sr", "tags": "11010011101110000100101101000010011000100000001101111100010111110011101111111111112121212122211211222122222122221212212212121221212111212111122211111111111111111", "positions_angstrom": [[6.027, 5.494, 14.641], [5.761, 7.555, 9.416], [6.332, 1.3, 5.068], [5.219, 1.311, 12.127], [5.314, 8.679, 8.276], [4.929, 1.329, 5.922], [8.457, 9.844, 11.424], [7.699, 3.196, 10.241], [10.205, 1.437, 14.526], [9.841, 3.925, 6.796], [6.742, 1.817, 9.903], [3.426, 5.531, 15.908], [0.103, 2.73, 13.566], [1.359, 10.039, 5.315], [8.41, 9.022, 7.262], [3.289, 8.158, 5.495], [5.456, 6.79, 6.292], [4.572, 4.725, 14.979], [3.045, 9.826, 7.508], [9.927, 9.384, 6.834], [4.496, 6.549, 9.854], [8.284, 3.799, 7.257], [1.005, 1.783, 11.202], [10.353, 8.86, 12.959], [10.483, 0.13, 5.96], [1.256, 2.862, 12.432], [7.74, 1.018, 5.843], [6.879, 6.454, 6.986], [4.402, 2.863, 6.002], [0.426, 1.409, 6.83], [9.811, 0.669, 9.44], [3.821, 6.833, 6.274], [3.861, 0.31, 5.232], [4.147, 5.594, 17.389], [9.576, 6.683, 15.156], [8.003, 7.577, 6.658], [0.567, 2.962, 7.222], [3.082, 6.84, 7.753], [10.416, 2.045, 10.035], [7.867, 2.301, 6.829], [8.279, 9.181, 8.854], [9.19, 0.723, 5.089], [6.716, 6.516, 8.605], [3.444, 5.372, 5.648], [4.472, 10.071, 8.281], [1.948, 3.514, 6.647], [0.908, 0.388, 14.665], [4.528, 0.173, 9.813], [2.856, 9.693, 5.878], [0.72, 6.794, 11.672], [6.997, 4.06, 11.346], [3.399, 5.795, 8.924], [6.104, 8.267, 10.776], [8.854, 9.587, 13.014], [8.104, 3.951, 8.849], [0.556, 2.949, 8.84], [3.469, 4.04, 6.598], [3.215, 6.972, 15.204], [7.447, 10.14, 6.624], [9.156, 2.739, 10.794], [5.597, 1.014, 10.664], [2.352, 8.871, 12.042], [1.783, 5.598, 11.411], [0.87, 4.328, 11.826], [3.98, 4.497, 8.103], [5.157, 0.792, 7.456], [2.114, 5.45, 9.807], [2.735, 2.67, 12.933], [0.853, 8.42, 11.722], [7.414, 4.981, 6.561], [9.28, 9.752, 10.026], [0.128, 8.897, 10.333], [8.057, 7.616, 16.081], [9.358, 9.264, 16.277], [7.959, 1.69, 19.65], [0.897, 10.687, 17.994], [4.532, 10.711, 18.045], [7.882, 0.448, 17.976], [0.954, 8.127, 17.84], [7.952, 8.307, 18.173], [9.753, 8.265, 19.956], [9.563, 2.959, 19.938], [2.692, 9.959, 23.637], [8.061, 5.966, 17.384], [2.69, 3.275, 22.111], [2.713, 4.08, 18.25], [6.189, 8.524, 22.117], [9.68, 9.624, 18.346], [4.44, 7.12, 21.631], [6.33, 2.995, 19.785], [9.691, 9.955, 23.642], [7.939, 9.642, 21.824], [2.689, 1.899, 23.584], [6.217, 0.49, 19.94], [4.265, 2.907, 17.905], [4.442, 0.61, 23.209], [4.58, 8.463, 15.817], [0.942, 6.984, 19.548], [2.69, 7.149, 23.587], [0.94, 9.642, 21.821], [0.943, 7.122, 21.63], [9.422, 2.093, 15.75], [0.94, 4.392, 21.819], [6.19, 3.276, 22.112], [7.941, 0.608, 23.21], [2.688, 4.707, 23.638], [7.938, 7.122, 21.631], [6.195, 5.837, 19.395], [4.439, 1.871, 21.628], [7.94, 5.859, 23.21], [0.942, 1.87, 21.626], [9.69, 3.275, 22.111], [2.683, 0.615, 19.696], [6.191, 4.704, 23.64], [6.051, 8.282, 20.011], [4.44, 5.859, 23.212], [7.941, 1.871, 21.627], [6.205, 9.598, 18.488], [0.941, 5.858, 23.209], [9.691, 7.146, 23.584], [0.855, 1.71, 19.491], [4.44, 4.393, 21.823], [2.696, 8.338, 19.93], [9.69, 8.525, 22.115], [2.734, 3.073, 20.023], [4.443, 9.645, 21.82], [9.69, 1.895, 23.58], [4.455, 8.203, 17.961], [2.691, 8.525, 22.114], [4.497, 1.677, 19.511], [0.941, 0.61, 23.207], [6.102, 6.817, 15.576], [4.488, 6.873, 19.482], [1.029, 3.063, 18.03], [6.19, 9.953, 23.646], [7.873, 8.781, 13.958], [9.691, 4.705, 23.638], [2.606, 5.782, 19.42], [8.094, 6.684, 19.364], [9.927, 5.775, 19.203], [2.701, 9.664, 18.293], [6.191, 1.893, 23.579], [7.941, 4.393, 21.821], [6.187, 7.144, 23.586], [0.831, 8.535, 15.442], [2.895, 9.516, 16.16], [4.706, 9.167, 13.985], [3.151, 5.722, 12.2], [2.063, 4.754, 16.246], [9.67, 0.464, 19.832], [9.045, 0.608, 13.612], [3.072, 0.358, 13.608], [6.364, 9.226, 16.389], [5.987, 5.96, 13.102], [7.2, 4.43, 14.883], [6.225, 4.317, 17.57], [8.705, 5.091, 13.04], [4.542, 7.646, 12.348], [7.519, 0.561, 15.547], [4.77, 3.854, 12.474], [10.013, 4.469, 16.711]]}, "notes_on_the_results": {"known_limit": "Where our DFT code holds a lanthanide's 4f shell in the core, it uses pslibrary's PAW files with an added f projector. That projector was set by agreement with VASP, so a repeat in VASP isn't wholly independent. "}, "run_times": ["melt and quench of 2 cells with the learned potential PET-MAD, 64 runs (161 atoms): 1,930 to 5,712 s each on 4 vCPUs (AMD EPYC, Intel Xeon).", "r²SCAN relaxation in our DFT code, 128 runs (161 atoms): 146 to 1,354 s each on 16 vCPUs (AMD EPYC, Intel Xeon).", "HSE06 single point in our DFT code, 4 runs (161 atoms): 535 to 1,103 s each on 16 vCPUs (AMD EPYC, Intel Xeon)."]}